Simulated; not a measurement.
{"formula": "LiAsO3", "space_group": "R-3", "property": "Seebeck coefficient against doping and temperature", "of": {"carriers": "holes"}, "method": {"name": "Boltzmann equation at a constant relaxation time, on HSE06's bands with spin–orbit coupling, as our own script fitted them to its levels and r²SCAN's", "program": "The DFT code and BoltzTraP2 26.3.1", "known_error": "In our only tests with gaps over 1 eV in r²SCAN, on three oxides and TiCoSb, whose gaps reach 2.2 eV, it fell short of all 14 measured coefficients, typically by a third."}, "notes": ["BoltzTraP2 interpolated the bands from 176 k-points that symmetry leaves distinct, and misses further points near the edges by about 2 meV.", "Each mass is that of one parabolic band with as many holes and the same conductivity or Seebeck coefficient.", "The values without an axis are for grains of all orientations side by side.", "While one sign of carrier conducts, the coefficient depends on how the relaxation time changes with energy, and not on its length. The second set of values has scattering in proportion to the density of states, which in doped crystals missed measurements by more, nearly always falling short, and sometimes had the wrong sign.", "Doping only moves the Fermi level in the static crystal's bands, which is crude at 10²¹ per cm³. Phonon drag and polarons are left out, and whether the crystal can be so doped or so heated isn't calculated.", "The remaining notes are on the crystal's structure and ground state.", "The gap in r²SCAN is typically 20 to 30% too narrow, by our tests."], "caution": "Some of these results are doubtful; see the notes after them.", "values": {"net_doping_per_cm3": [1e+18, 1e+19, 1e+20, 1e+21], "seebeck_coefficient_microvolt_per_K": {"300 K": [803, 604, 407, 216], "600 K": [878, 680, 481, 284], "900 K": [912, 714, 516, 317]}, "seebeck_coefficient_with_scattering_by_density_of_states_microvolt_per_K": {"300 K": [753, 554, 357, 165], "600 K": [837, 639, 441, 245], "900 K": [890, 692, 494, 297]}, "seebeck_coefficient_by_axis_microvolt_per_K": {"a": {"300 K": [821, 623, 426, 236], "600 K": [896, 698, 500, 302], "900 K": [927, 729, 530, 332]}, "c": {"300 K": [784, 586, 388, 193], "600 K": [852, 654, 455, 258], "900 K": [886, 688, 489, 291]}}, "conductivity_over_relaxation_time_1e18_per_ohm_m_s": {"300 K": [0.006, 0.06, 0.6, 5.7], "600 K": [0.0043, 0.043, 0.43, 4.2], "900 K": [0.0033, 0.033, 0.33, 3.2]}, "conductivity_over_relaxation_time_by_axis_1e18_per_ohm_m_s": {"a": {"300 K": [0.0045, 0.045, 0.45, 4.4], "600 K": [0.0038, 0.038, 0.38, 3.8], "900 K": [0.0032, 0.032, 0.31, 3.1]}, "c": {"300 K": [0.009, 0.09, 0.89, 8.2], "600 K": [0.0053, 0.053, 0.53, 5.0], "900 K": [0.0036, 0.036, 0.36, 3.4]}}, "fermi_level_below_the_valence_band_top_eV": {"300 K": [-0.18, -0.13, -0.07, 0.0], "600 K": [-0.43, -0.31, -0.19, -0.06], "900 K": [-0.69, -0.51, -0.33, -0.15]}, "conductivity_mass_in_electron_masses": {"300 K": [4.7, 4.7, 4.7, 5.0], "600 K": [6.5, 6.5, 6.5, 6.7], "900 K": [8.5, 8.5, 8.6, 8.8]}, "seebeck_mass_in_electron_masses": {"300 K": [11, 11, 11, 11], "600 K": [9.8, 9.8, 9.8, 9.7], "900 K": [8.5, 8.5, 8.5, 8.4]}, "highest_power_factor_over_relaxation_time_1e10_W_per_m_K2_s": {"300 K": 26, "600 K": 34, "900 K": 32}, "doping_at_that_power_factor_per_cm3": {"300 K": 1e+21, "600 K": 1e+21, "900 K": 1e+21}, "seebeck_coefficient_at_that_power_factor_microvolt_per_K": {"300 K": 216, "600 K": 284, "900 K": 317}, "gap_of_these_bands_eV": 5.84}, "structure": {"cell": {"a": 4.814, "c": 14.187}, "sites": [["Li", "6c", 0, 0, 0.134], ["As", "6c", 0, 0, 0.3387], ["O", "18f", 0.0079, 0.3762, 0.9274]], "relaxed_in": "r²SCAN", "starting_structure": "a measured one from the Crystallography Open Database"}, "ground_state": {"method": "r²SCAN", "program": "dft", "energy_above_hull_meV_per_atom": 0, "magnetic_order": "none"}, "notes_on_the_results": {"notes": ["The bands are r²SCAN's, corrected by a fit to HSE06's own levels at 53 k-points. Near the edges the fit misses a point that is left out of it by about 5 meV, on average.", "The bands have a gap of 5.84 eV, against a gap of 4.60 eV in r²SCAN with spin–orbit coupling.", "Within 0.3 eV of their top, the valence bands have maxima at a point near k = (0.1, 0.18, 0.15) (one valley), at a point near k = (0.28, −0.15, 0.11) (6 valleys, 0.08 eV lower), at a point near k = (0.57, −0.22, 0.32) (6 valleys, 0.27 eV lower) and at Γ (one valley, 0.29 eV lower). Here k is in the reciprocal axes of the conventional cell. Valleys with a barrier of under 15 meV between them count as one.", "The highest power factor is sought among the dopings of 10¹⁷ to 10²¹ per cm³ that give the coefficient the carriers' own sign, and leave the Fermi level within 0.5 eV of the gap. At 300, 600 and 900 K it is still rising at one of those limits.", "The remaining notes are on the crystal's structure and ground state.", "Learned potentials relaxed some other structures of this formula and put them higher, and DFT didn't calculate them, so one may still be lower."]}, "run_times": {"this_property": ["r²SCAN+SOC single point with band energies, 4 runs (10 atoms, 100 k-points): from 5 s (bands at 14 k-points) to 17 s (bands at 138 k-points) on 16 vCPUs (AMD EPYC), summing to 36 s.", "r²SCAN+SOC single point with band energies, 2 runs (10 atoms, 100 k-points): 9 s (bands at 10 k-points) and 10 s (bands at 7 k-points) on 4 vCPUs (AMD EPYC).", "Gaussian-process model of a hybrid's correction to the bands, 3 runs: 1 to 2 s each on 4 vCPUs (AMD EPYC), summing to 5 s.", "HSE06+SOC single point with band energies, 2 runs (10 atoms, 4×4×4 k-mesh, light settings): 44 s (bands at 17 k-points) and 47 s (bands at 22 k-points) on 16 vCPUs (AMD EPYC).", "BoltzTraP2, band interpolation and Boltzmann transport (10 atoms, 9 bands, 176 irreducible k-points): 9 s on 4 vCPUs (AMD EPYC).", "BoltzTraP2, band interpolation and search for valleys (10 atoms, 9 bands, 176 irreducible k-points): 5 s on 4 vCPUs (AMD EPYC).", "Together these used 36 vCPU-minutes."]}}